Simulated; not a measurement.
{"formula": "K3Nb3O6(BO3)2", "space_group": "P-62m", "property": "electric field gradients and quadrupole couplings", "method": {"name": "r²SCAN", "program": "dft", "known_error": "In our tests on 74 crystals, 83 quadrupole couplings of various elements lay typically 10% from the measured ones, and within 25% four times in five, though small ones can be far off."}, "notes": ["The gradients are for atoms at rest. Vzz is the tensor's principal value of largest size. A coupling is the size of eQVzz/h, for the isotope's tabulated quadrupole moment Q (Stone, IAEA, INDC(NDS)-0833, 2021). A site's number counts its element's sites in the structure's order.", "The remaining notes are on the crystal's structure and ground state.", "A measured crystal that otherwise matches it is reported with a distortion to a lower symmetry, which the calculated one lacks.", "The gap in r²SCAN is typically 20 to 30% too narrow, by our tests."], "caution": "Some of these results are doubtful; see the notes after them.", "values": {"sites": {"K": {"Vzz_1e21_V_per_m2": 1.79, "asymmetry": 0.54, "isotope": "39K", "quadrupole_coupling_size_MHz": 2.6, "highest_NQR_line_MHz": 1.36}, "Nb": {"Vzz_1e21_V_per_m2": -5.22, "asymmetry": 0.14, "isotope": "93Nb", "quadrupole_coupling_size_MHz": 40.4, "highest_NQR_line_MHz": 6.72}, "B": {"Vzz_1e21_V_per_m2": 2.41, "asymmetry": 0.0, "Vzz_axis": "along c", "isotope": "11B", "quadrupole_coupling_size_MHz": 2.36, "highest_NQR_line_MHz": 1.18}, "O1": {"Vzz_1e21_V_per_m2": 1.14, "asymmetry": 0.96, "isotope": "17O", "quadrupole_coupling_size_MHz": 0.704, "highest_NQR_line_MHz": 0.187}, "O2": {"Vzz_1e21_V_per_m2": 1.59, "asymmetry": 0.04, "isotope": "17O", "quadrupole_coupling_size_MHz": 0.985, "highest_NQR_line_MHz": 0.295}, "O3": {"Vzz_1e21_V_per_m2": 6.39, "asymmetry": 0.72, "isotope": "17O", "quadrupole_coupling_size_MHz": 3.95, "highest_NQR_line_MHz": 1.09}}}, "structure": {"cell": {"a": 8.826, "c": 3.9}, "sites": [["K", "3f", 0.4048, 0, 0], ["Nb", "3g", 0.7539, 0, 0.5], ["B", "2d", "1/3", "2/3", 0.5], ["O", "3f", 0.736, 0, 0], ["O", "3g", 0.1786, 0, 0.5], ["O", "6k", 0.1891, 0.6861, 0.5]], "relaxed_in": "r²SCAN", "starting_structure": "a calculated one from the Materials Project"}, "ground_state": {"method": "r²SCAN", "program": "dft", "energy_above_hull_meV_per_atom": 0, "magnetic_order": "none"}, "notes_on_the_results": {"notes": ["By Löwdin's projections, B's p orbital along the axis of Vzz holds 0.57 electrons, and the two across it 0.64 each on average. These counts move charge from anions to cations, so they compare only between sites with like neighbours, and to about 0.03 electron. In our tests an imbalance of under 0.2 electron followed the gradient poorly.", "Where the asymmetry is near 1, Vzz's sign and axis say little."]}, "run_times": {"this_property": ["r²SCAN single point with electric field gradients (20 atoms, 250 k-points): 28 s on 4 vCPUs (AMD EPYC).", "r²SCAN single point (20 atoms, 250 k-points): 43 s on 4 vCPUs (AMD EPYC).", "Together these used 4.7 vCPU-minutes."]}}